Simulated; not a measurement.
{"formula": "Cs2KCuF6", "space_group": "Fm-3m", "property": "relaxed structure and formation energy", "method": {"name": "r²SCAN", "program": "dft", "known_error": "On oxides and halides in our tests, it missed measured formation enthalpies by 0.07 eV per atom and volumes by 1% on average. Its competing phases and elements may have used one too. Put on one zero, their energies agreed within 0.13 meV per atom in nine of ten, but about one magnetic run in fifty ended in another state."}, "notes": ["A learned potential took the relaxation's first steps, and DFT finished it. No distortion of lower symmetry was looked for, except any that an order of spins or orbitals brings, so the crystal may be unstable against one.", "The hull is built from a list of measured and predicted phases of these elements, in the same method. Most of those were relaxed by a learned potential and then loosely by DFT, which in a few left the potential's cell as it was.", "In our tests the cohesive energies of 22 transition metals missed by 0.4 eV per atom on average, and a compound carries its elements' errors in proportion.", "The formation energy is relative to bcc Cs, bcc K, fcc Cu and F₂ molecules.", "Our list of phases has no other structure of this formula, so none was compared.", "Its gap is called direct or indirect in the zone of the magnetic cell, which is twice as large as the crystal's primitive cell and folds its bands.", "r²SCAN can choose the wrong magnetic order, or give one to a crystal that really has none."], "caution": "Some of these results are doubtful; see the notes after them.", "structure": {"cell": {"a": 8.947}, "sites": [["Cs", "8c", 0.25, 0.25, 0.25], ["K", "4a", 0, 0, 0], ["Cu", "4b", 0.5, 0.5, 0.5], ["F", "24e", 0.2874, 0, 0]], "relaxed_in": "r²SCAN", "before_relaxation": {"source": "a calculated one from the Materials Project", "space_group": "Fm-3m", "cell": {"a": 9.12}, "sites": [["Cs", "8c", 0.25, 0.25, 0.25], ["K", "4a", 0, 0, 0], ["Cu", "4b", 0.5, 0.5, 0.5], ["F", "24e", 0.2866, 0, 0]]}}, "values": {"formation_energy_eV_per_atom": -2.6, "energy_above_hull_meV_per_atom": 0, "cohesive_energy_eV_per_atom": 3.74, "band_gap_eV": 2.31, "gap_is_direct": true, "least_direct_gap_eV": 2.31, "density_g_per_cm3": 4.47, "volume_Å3_per_atom": 17.9, "magnetic_order": "antiferromagnetic", "kind_of_order_is_decided_in_this_method": true, "net_moment_μB_per_formula_unit": 0.0, "dimensions_of_bonding": 3, "is_polar": false, "nearest_neighbours_Å": {"Cu–F": 1.9, "K–F": 2.57, "Cs–F": 3.18}, "neighbours": {"Cs": "12 F at 3.18 Å [distorted CsF₁₂ cuboctahedron]", "K": "6 F at 2.57 Å [KF₆ octahedron]", "Cu": "6 F at 1.90 Å [CuF₆ octahedron]", "F": "1 Cu at 1.90 Å, 1 K at 2.57 Å and 4 Cs at 3.18 Å"}, "shortest_distances_of_other_pairs_Å": {"Cs–K": 3.87, "Cs–Cu": 3.87}, "lowest_mixture_of_other_formulas": [{"formula": "Cs3CuF6", "space_group": "P-1", "share_of_atoms": 0.667, "formation_energy_eV_per_atom": -2.551, "structure_is_from": "Alexandria"}, {"formula": "K3CuF6", "space_group": "P2_1/c", "share_of_atoms": 0.333, "formation_energy_eV_per_atom": -2.57, "structure_is_from": "Alexandria"}], "energy_above_that_mixture_meV_per_atom": -43}, "notes_on_the_results": {"notes": ["The relaxed crystal is itself among the listed phases, one from the Materials Project, and the Materials Project or the COD lists a sample in its space group.", "Without a U, the gap in r²SCAN of a compound with moments on an open d shell can be several times too narrow."]}, "run_times": {"relaxation_and_ground_state": ["r²SCAN single point, 6 runs: from 7 s (10 atoms, 4×4×4 k-mesh, light settings) to 15 s (20 atoms, 32 k-points, spin-polarised, light settings) on 4 vCPUs (AMD EPYC), summing to 59 s.", "r²SCAN single point (20 atoms, 108 k-points, spin-polarised): 11 s on 16 vCPUs (AMD EPYC).", "r²SCAN relaxation (10 atoms, 4×4×4 k-mesh, spin-polarised, 4 steps): 8 s on 4 vCPUs (AMD EPYC).", "r²SCAN single point with band energies, 2 runs (20 atoms, 108 k-points, spin-polarised): 14 s (bands at 31 k-points) and 17 s (bands at 40 k-points) on 16 vCPUs (AMD EPYC).", "Together these used 16 vCPU-minutes."]}}